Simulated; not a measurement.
{"material": "PtBi", "structure_type": "space group P6_3/mmc", "space_group": "P6_3/mmc (194)", "method": "Plane-wave PAW DFT, on a perfect, fully ordered crystal. r²SCAN, PBEsol and RPBE each relaxed it at 0 K within its space group, and searched its primitive cell for a lower electronic or magnetic state. Each keeps its own lattice. The main method is r²SCAN, whose lattice and moments any further method takes, with no such search. Spin–orbit coupling is left out unless it's named. The linearised Boltzmann equation was solved with harmonic phonons and their couplings from density-functional perturbation theory. It leaves out thermal expansion, anharmonicity, defects, and scattering by other electrons or by spins. A mean resistivity is that of the mean conductivity. A mean free path is the Fermi surface's ρλ over the resistivity, unless it's weighted by the current.", "lab_check": "This method missed its lab check. At room temperature the main method differed from the measured phonon-limited resistivities of 10 compounds by a factor of 1.6 on average (7 too low). Studies of one compound can differ by 70%. It differed from 16 less certain values, most of which include defects' resistance, by a factor of 1.9 on average (15 too low).", "conventional_cell_by_method": {"r²SCAN": {"a_A": 4.3787, "c_A": 5.5443}, "PBEsol": {"a_A": 4.361, "c_A": 5.492}, "RPBE": {"a_A": 4.4612, "c_A": 5.6152}}, "primitive_cell_in_r²SCAN": {"vectors_A": [[4.3787, 0.0, 0.0], [-2.1893, 3.7921, 0.0], [0.0, 0.0, 5.5443]], "fractional_sites": [["Pt", 0.0, 0.0, 0.0], ["Pt", 0.0, 0.0, 0.5], ["Bi", 0.3333, 0.6667, 0.25], ["Bi", 0.6667, 0.3333, 0.75]]}, "by_method": {"r²SCAN": {"resistivity_uohm_cm": {"295 K": {"along a": 10.2, "along c": 15.0, "mean": 11.4}, "373 K": {"along a": 13.0, "along c": 19.1, "mean": 14.5}, "673 K": {"along a": 23.7, "along c": 34.7, "mean": 26.5}}, "at_295_K": {"mean_free_path_nm": {"along a": 8.83, "along c": 8.28}, "current_weighted_mean_free_path_nm": {"along a": 9.2, "along c": 9.38}}, "on_the_0_K_Fermi_surface": {"electron_phonon_coupling": 0.521, "transport_coupling": {"along a": 0.496, "along c": 0.551}, "log_mean_phonon_meV": 7.85, "squared_plasma_energy_eV2": {"along a": 56.6, "along c": 42.4}}}, "PBEsol": {"resistivity_uohm_cm": {"295 K": {"along a": 9.59, "along c": 14.4, "mean": 10.8}, "373 K": {"along a": 12.2, "along c": 18.2, "mean": 13.7}, "673 K": {"along a": 22.3, "along c": 33.2, "mean": 25.0}}, "at_295_K": {"mean_free_path_nm": {"along a": 9.19, "along c": 8.58}, "current_weighted_mean_free_path_nm": {"along a": 9.56, "along c": 9.69}}, "on_the_0_K_Fermi_surface": {"electron_phonon_coupling": 0.486, "transport_coupling": {"along a": 0.46, "along c": 0.511}, "log_mean_phonon_meV": 7.87, "squared_plasma_energy_eV2": {"along a": 55.8, "along c": 41.1}}}, "RPBE": {"resistivity_uohm_cm": {"295 K": {"along a": 11.1, "along c": 16.5, "mean": 12.5}, "373 K": {"along a": 14.1, "along c": 21.0, "mean": 15.8}, "673 K": {"along a": 25.8, "along c": 38.1, "mean": 28.9}}, "at_295_K": {"mean_free_path_nm": {"along a": 8.25, "along c": 7.84}, "current_weighted_mean_free_path_nm": {"along a": 8.56, "along c": 8.74}}, "on_the_0_K_Fermi_surface": {"electron_phonon_coupling": 0.515, "transport_coupling": {"along a": 0.49, "along c": 0.54}, "log_mean_phonon_meV": 7.4, "squared_plasma_energy_eV2": {"along a": 51.5, "along c": 38.1}}}, "r²SCAN with spin–orbit coupling": {"resistivity_uohm_cm": {"295 K": {"along a": 13.8, "along c": 20.2, "mean": 15.5}, "373 K": {"along a": 17.6, "along c": 25.7, "mean": 19.7}, "673 K": {"along a": 32.3, "along c": 47.1, "mean": 36.0}}, "at_295_K": {"mean_free_path_nm": {"along a": 7.13, "along c": 6.78}, "current_weighted_mean_free_path_nm": {"along a": 7.42, "along c": 7.63}}, "on_the_0_K_Fermi_surface": {"electron_phonon_coupling": 0.55, "transport_coupling": {"along a": 0.533, "along c": 0.586}, "log_mean_phonon_meV": 7.86, "squared_plasma_energy_eV2": {"along a": 45.1, "along c": 33.6}}}}, "mean_resistivity_at_295_K": {"range_across_methods_as_percent_of_their_mean": 37.0, "over_copper's_in_the_same_functional": {"r²SCAN": 6.89, "PBEsol": 6.65, "RPBE": 6.68, "r²SCAN with spin–orbit coupling": 9.32}}, "convergence_in_r²SCAN_at_295_K": {"meshes": {"electrons": [16, 16, 12], "phonons": [4, 4, 3], "scattering": [16, 16, 12]}, "compared_with": "only a scattering mesh of half the divisions", "largest_change_of_the_resistivity_along_an_axis_percent": -0.9}, "run_times": ["r²SCAN relaxation of the crystal, with a search for lower electronic states, in the DFT code (4 atoms): 46 s on 32 vCPUs (AMD EPYC).", "PBEsol relaxation of the crystal, with a search for lower electronic states, in the DFT code (4 atoms): 34 s on 32 vCPUs (AMD EPYC 9755).", "RPBE relaxation of the crystal, with a search for lower electronic states, in the DFT code (4 atoms): 31 s on 32 vCPUs (Intel Xeon).", "r²SCAN phonons and phonon-limited resistivity, in the DFT code, 2 runs (4 atoms): 70 to 77 s each on one H100.", "PBEsol phonons and phonon-limited resistivity, in the DFT code, 2 runs (4 atoms): 42 to 53 s each on one H100.", "RPBE phonons and phonon-limited resistivity, in the DFT code, 2 runs (4 atoms): 44 to 53 s each on one H100.", "r²SCAN with spin–orbit coupling phonons and phonon-limited resistivity, in the DFT code, 2 runs (4 atoms): 165 to 181 s each on one H100."]}